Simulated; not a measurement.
{"formula": "BaSnF4", "space_group": "P4/nmm", "property": "relaxed structure and formation energy", "method": {"name": "r²SCAN+rVV10", "program": "dft", "known_error": "On layered crystals in our tests, it missed measured formation enthalpies by 0.08 eV per atom and volumes by 1.9% on average; but in 131 F-rich crystals, r²SCAN+rVV10, mostly without a U, made every volume smaller than the measured one, by 6% on average. Its competing phases and elements may have used any of our builds. Put on one zero, their energies agreed within 0.13 meV per atom in nine of ten, but about one magnetic run in fifty ended in another state."}, "notes": ["A learned potential took the relaxation's first steps, and DFT finished it. No distortion of lower symmetry was looked for, except any that an order of spins or orbitals brings, so the crystal may be unstable against one.", "The values with spin–orbit coupling rest on a further run, with no atom moved. All the others leave it out.", "The hull is built from a list of measured and predicted phases of these elements, in the same method. Most of those were relaxed by a learned potential and then loosely by DFT, which in a few left the potential's cell as it was.", "A label such as F1 counts that element's sites, in the structure's order.", "The formation energy is relative to bcc Ba, grey Sn and F₂ molecules.", "The gap of a halide in r²SCAN+rVV10 is typically 25 to 35% too narrow, by our tests."], "structure": {"origin_choice": 2, "cell": {"a": 4.307, "c": 10.822}, "sites": [["Ba", "2c", 0.25, 0.25, 0.1367], ["Sn", "2c", 0.25, 0.25, 0.6199], ["F", "2a", 0.75, 0.25, 0], ["F", "2c", 0.25, 0.25, 0.8116], ["F", "4f", 0.75, 0.25, 0.3186]], "relaxed_in": "r²SCAN+rVV10", "before_relaxation": {"source": "a calculated one from the Materials Project", "space_group": "P4/nmm", "origin_choice": 2, "cell": {"a": 4.334, "c": 11.154}, "sites": [["Ba", "2c", 0.25, 0.25, 0.1349], ["Sn", "2c", 0.25, 0.25, 0.6261], ["F", "2a", 0.75, 0.25, 0], ["F", "2c", 0.25, 0.25, 0.8128], ["F", "4f", 0.75, 0.25, 0.3143]]}}, "values": {"formation_energy_eV_per_atom": -3.388, "energy_above_hull_meV_per_atom": 0, "cohesive_energy_eV_per_atom": 4.93, "band_gap_eV": 3.79, "gap_is_direct": false, "least_direct_gap_eV": 3.92, "density_g_per_cm3": 5.49, "volume_Å3_per_atom": 16.73, "magnetic_order": "none", "formation_energy_with_spin_orbit_eV_per_atom": -3.383, "band_gap_with_spin_orbit_eV": 3.77, "least_direct_gap_with_spin_orbit_eV": 3.91, "dimensions_of_bonding": 2, "is_polar": false, "nearest_neighbours_Å": {"Sn–F": 2.07, "Ba–F": 2.61}, "neighbours": {"Ba": "12 F (4 at 2.61, 4 at 2.92 and 4 at 3.10 Å) [distorted BaF₁₂ cuboctahedron; 1 more F at 3.52 Å]", "Sn": "5 F (1 at 2.07 and 4 at 2.25 Å)", "F1": "4 Ba at 2.61 Å", "F2": "1 Sn at 2.07 Å and 4 Ba at 3.10 Å", "F3": "2 Sn at 2.25 Å (146° apart) and 2 Ba at 2.92 Å"}, "lowest_mixture_of_other_formulas": [{"formula": "BaSn2F6", "space_group": "P-1", "share_of_atoms": 0.75, "formation_energy_eV_per_atom": -3.057, "structure_is_by_analogy": true}, {"formula": "BaF2", "space_group": "Fm-3m", "share_of_atoms": 0.25, "formation_energy_eV_per_atom": -4.222, "structure_is_from": "the Materials Project"}], "energy_above_that_mixture_meV_per_atom": -40}, "measured": ["Measured: density 5.15 g/cm³ (tetragonal, X-ray density)."], "notes_on_the_results": {"notes": ["Through its 12 F, Ba shares faces with 4 Ba and 4 Sn, edges with 4 Ba, and corners with 4 Ba. Through its 5 F, Sn shares faces with 4 Ba, and corners with 4 Sn (Sn–F–Sn 146°).", "The strongest bonds, judged by their lengths, form layers, and the shortest contact between those is Sn–F at 3.91 Å.", "Learned potentials relaxed some other structures of this formula and put them higher, and DFT didn't calculate them. The nearest is in space group R-3m, and is estimated to lie about 110 meV per atom higher.", "The relaxed crystal is itself among the listed phases, one from the Materials Project, and the Materials Project or the COD lists a sample in its space group.", "No moments survive from a start with parallel spins.", "The band gap is indirect, from a point near k = (0.26, 0.26, 0.5) to M. The least direct gap lies at M. Here k is in the reciprocal axes of the conventional cell."]}, "run_times": {"relaxation_and_ground_state": ["r²SCAN+rVV10 single point, 2 runs (12 atoms): 7 s (32 k-points) and 12 s (50 k-points, spin-polarised) on 4 vCPUs (AMD EPYC).", "r²SCAN+rVV10 relaxation (12 atoms, 50 k-points, 8 steps): 15 s on 4 vCPUs (AMD EPYC).", "r²SCAN+rVV10 relaxation (12 atoms, 196 k-points, 2 steps): 9 s on 16 vCPUs (AMD EPYC).", "r²SCAN+rVV10 single point with band energies, 4 runs (12 atoms, 64 k-points): from 7 s (bands at 5 k-points) to 10 s (bands at 4 k-points) on 4 vCPUs (AMD EPYC), summing to 37 s.", "r²SCAN+rVV10+SOC single point with band energies (12 atoms, 32 k-points, bands at 12 k-points): 7 s on 16 vCPUs (AMD EPYC).", "Together these used 9.0 vCPU-minutes."]}}